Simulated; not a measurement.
{"formula": "Sr6PS2Br3", "space_group": "C2/m", "property": "electric field gradients and quadrupole couplings", "method": {"name": "r²SCAN+rVV10", "program": "dft", "known_error": "In our tests on 74 crystals, 83 quadrupole couplings of various elements lay typically 10% from the measured ones, and within 25% four times in five, though small ones can be far off."}, "notes": ["The gradients are for atoms at rest. Vzz is the tensor's principal value of largest size. A coupling is the size of eQVzz/h, for the isotope's tabulated quadrupole moment Q (Stone, IAEA, INDC(NDS)-0833, 2021). A site's number counts its element's sites in the structure's order."], "caution": "Some of these results are doubtful; see the notes after them.", "values": {"sites": {"Sr1": {"Vzz_1e21_V_per_m2": -2.83, "asymmetry": 0.49, "isotope": "87Sr", "quadrupole_coupling_size_MHz": 20.9, "highest_NQR_line_MHz": 3.41}, "Sr2": {"Vzz_1e21_V_per_m2": -2.87, "asymmetry": 0.49, "isotope": "87Sr", "quadrupole_coupling_size_MHz": 21.2, "highest_NQR_line_MHz": 3.46}, "P": {"Vzz_1e21_V_per_m2": 1.03, "asymmetry": 0.02}, "S": {"Vzz_1e21_V_per_m2": 1.2, "asymmetry": 0.03, "isotope": "33S", "quadrupole_coupling_size_MHz": 2.01, "highest_NQR_line_MHz": 1.0}, "Br1": {"Vzz_1e21_V_per_m2": -1.82, "asymmetry": 0.34, "Vzz_axis": "at 42° to its shortest bond (to Sr)", "isotope": "79Br", "quadrupole_coupling_size_MHz": 13.6, "highest_NQR_line_MHz": 6.92}, "Br2": {"Vzz_1e21_V_per_m2": -1.28, "asymmetry": 0.6, "Vzz_axis": "at 38° to its shortest bond (to Sr)", "isotope": "79Br", "quadrupole_coupling_size_MHz": 9.55, "highest_NQR_line_MHz": 5.05}}}, "structure": {"cell": {"a": 7.503, "b": 13.002, "c": 7.591, "beta": 109.22}, "sites": [["Sr", "4i", 0.2578, 0, 0.7796], ["Sr", "8j", 0.2387, 0.1656, 0.2193], ["P", "2a", 0, 0, 0], ["S", "4g", 0, 0.3335, 0], ["Br", "2d", 0, 0.5, 0.5], ["Br", "4h", 0, 0.1681, 0.5]], "relaxed_in": "r²SCAN+rVV10", "starting_structure": "a calculated one from the Alexandria database"}, "ground_state": {"method": "r²SCAN+rVV10", "program": "dft", "energy_above_hull_meV_per_atom": 51, "magnetic_order": "none"}, "notes_on_the_results": {"notes": ["By Löwdin's projections, Br1's p orbital along the axis of Vzz holds 1.77 electrons, and the two across it 1.78 each on average; Br2's p orbital along the axis of Vzz holds 1.77 electrons, and the two across it 1.78 each on average. These counts move charge from anions to cations, so they compare only between sites with like neighbours, and to about 0.03 electron. In our tests an imbalance of under 0.2 electron followed the gradient poorly.", "At Sr1, Sr2, P and S, a coarser mesh of k-points may change the gradient by up to a quarter, or by 0.04 × 10²¹ V/m² where it is small."]}, "run_times": {"this_property": ["r²SCAN+rVV10 single point with electric field gradients, 2 runs (12 atoms): 9 s (294 k-points) and 11 s (576 k-points) on 16 vCPUs (AMD EPYC).", "r²SCAN+rVV10 single point (12 atoms, 294 k-points): 21 s on 16 vCPUs (Intel Xeon).", "Together these used 11 vCPU-minutes."]}}